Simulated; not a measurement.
{"formula": "NiAl2O4", "space_group": "Imma", "property": "barrier to an ion's migration", "of": {"ion": "O", "charge": -2, "mechanism": "vacancy", "path": "the easiest"}, "method": {"name": "r²SCAN+U (U = 2.4 eV on Ni) in a supercell, on paths from nudged elastic bands in the learned potential PET-OMat", "program": "The DFT code, with UPET 0.3.1 and ASE 3.30 for the paths", "known_error": "For doubly charged ions in magnets we have compared only two barriers with measurements, and r²SCAN+U was within the measured range for Co in CoO, and 0.4 eV above it for Ni in NiO, where half of that came from a saddle that ended in a higher electronic state."}, "notes": ["The barrier is the least energy, above the lowest form of one isolated vacancy, at which the hops that were found join into an endless path. The energy to make the vacancy, its binding to other defects, and zero-point motion are left out.", "The supercell has 56 atoms and repeats every 8.2 Å, with the crystal's lattice held. The vacancy is made by removing O²⁻, against a uniform background charge, so no polaron goes with it.", "The potential's own figures come from structures that the learned potential PET-OMat relaxed and DFT didn't. The potential was trained on PBE, and has no notion of charge.", "Within one search, any second potential only recalculates the energies, with no atom moved, and its figures aren't given here.", "An element's sites are numbered in the order in which the structure lists them.", "The search follows a limited number of forms and hops, and can miss a lower path.", "Fixed settings of the search for hops, unless a run says otherwise: BFGS relaxes the defect's forms to 0.015 eV/Å or for 150 steps, whichever comes first. Each hop is first relaxed halfway along, in up to 5 of the roomiest ways past the atoms in between. Only hops that may bear on a barrier, and a few more, get a band, by one of those ways. Another way gets one only if its middle lies below that band's top, so a lower way can be missed. A band starts with 5 to 9 images between its ends, and has springs of 1 eV/Å² and the improved tangent. FIRE moves it to 0.3 eV/Å or for 25 steps, and then, with its top image climbing and looser limits for the others, to 0.04 eV/Å or for 80 steps. A band that passes a resting place is split there. A top image that hasn't settled is then moved on its own, by BFGS. A hop is given up if its ends relax to other places, if over 0.12 eV/Å is left on its top image, or if an atom jumps over 2.2 Å between images. In a larger cell BFGS relaxes each form and saddle to 0.01 eV/Å or for 110 steps, with a saddle kept from moving along its band. Any band still running 120 minutes into the search is stopped, and so is any relaxation at 180 minutes.", "Fixed settings of DFT's correction of a hop: it takes up to 10 quasi-Newton steps, which start from the potential's force constants and move no atom over 0.2 Å. They end once the next is predicted to change the energy by under 0.02 eV, or 0.06 after the last that is allowed, and that change is added. A saddle whose first forces reach 0.15 eV/Å (rms) is also tested by a step off it, if any step is left.", "The remaining notes are on the crystal's structure and ground state.", "In our tests on oxides of divalent Mn or Ni, the gap in r²SCAN with a U was mostly too narrow, by up to 1.8 eV.", "r²SCAN+U can choose the wrong magnetic order, or give one to a crystal that really has none."], "caution": "The crystal's structure or ground state is in some doubt; see the notes after the results.", "values": {"barrier_eV": 0.73, "path_crosses_the_crystal": "along b", "hops_calculated_in_DFT": [{"between": "O2 and O2", "length_Å": 2.93, "direction": "along b", "saddle_above_the_lowest_form_eV": 0.73}, {"between": "O2 and O1", "length_Å": 2.87, "saddle_above_the_lowest_form_eV": 0.81}, {"between": "O1 and O1", "length_Å": 2.85, "direction": "in the ac plane", "saddle_above_the_lowest_form_eV": 0.87}, {"between": "O2 and O1", "length_Å": 2.85, "saddle_above_the_lowest_form_eV": 0.95}, {"between": "O2 and O2", "length_Å": 2.52, "direction": "along a", "saddle_above_the_lowest_form_eV": 1.41}, {"between": "O2 and O1", "length_Å": 2.54, "direction": "along ⟨111⟩", "saddle_above_the_lowest_form_eV": 1.45}], "energy_above_the_lowest_form_eV": {"O2": 0.0, "O1": 0.27}, "neighbours_of_the_moving_ion": {"at_the_limiting_saddle": "1 Al at 1.78 Å and 2 Ni at 1.99 Å", "nearest_other_atom_there": "Al at 2.52 Å", "nearest_Al_there_had_they_not_moved": "1.64 Å", "nearest_Al_when_it_is_on_its_lattice_site": "3 at 1.93 Å"}, "by_the_learned_potential_alone": {"barrier_without_size_correction_eV": null, "energies_along_the_limiting_hop_without_size_correction_eV": [0.0, 0.55, 1.15, 1.73, 1.21, 0.6, 0.01], "limiting_hop_bows_by_Å": 0.4}}, "structure": {"cell": {"a": 5.693, "b": 5.859, "c": 7.938}, "sites": [["Ni", "4e", 0, 0.25, 0.634], ["Al", "4a", 0, 0, 0], ["Al", "4c", 0.25, 0.25, 0.25], ["O", "8h", 0, 0.0357, 0.2382], ["O", "8i", 0.2213, 0.25, 0.0096]], "relaxed_in": "r²SCAN+U (U = 2.4 eV on Ni)", "starting_structure": "a calculated one from the Materials Project"}, "ground_state": {"method": "r²SCAN+U", "program": "dft", "energy_above_hull_meV_per_atom": 61, "magnetic_order": "antiferromagnetic"}, "notes_on_the_results": {"notes": ["As the potential relaxes it in this supercell, without DFT, the vacancy is lowest at O2. It is 0.13 eV higher at O1.", "The barrier isn't corrected for the strain between the defect and its periodic copies, which is often worth 0.1 eV. The potential's correction, from a cell of 280 atoms (15.1 Å), wasn't applied, since the potential misses r²SCAN+U's energy for a form or saddle here by over 0.2 eV. By a sum over point charges, the charge's interaction with its copies makes the barrier too high by about 0.9 eV divided by the static permittivity, which wasn't calculated.", "The supercell's net moment is 0.0 μB with the vacancy at rest, and 0.0 at the saddle. Each was started from one pattern of spins, and other states of the spins or orbitals, which weren't searched, could shift the barrier.", "On the potential's vacancy and saddle, r²SCAN+U found forces of 0.83 eV/Å (rms). Relaxing them in r²SCAN+U moved atoms by up to 0.56 Å. That took 4 steps for the vacancy and 3 steps for the saddle.", "Of 15 candidate hops, the potential has a finished band for 9. With no correction for the cell's size, it has the limiting hop's top at 1.73 eV. The lowest hops that this calculation left to the potential are one from O1 to O1, of 2.51 Å along b, with its top at 2.55 eV; one from O2 to O1, of 3.16 Å along ⟨111⟩, at 3.41 eV; one from O2 to O2, of 3.17 Å along a, at 3.66 eV. Those with no finished band include one from O1 to O1, of 3.35 Å along b, whose roughly relaxed middle lies at 4.17 eV.", "Joining hops into one network in all three directions takes 0.87 eV, by a calculation that rests partly on structures which only the potential relaxed.", "The potential's own barrier has no value, since the top of a hop that may decide the barrier changes from 1.96 to 0.95 eV between supercells of 56 and 280 atoms. Taken as they stand, its energies give 1.73 eV in this supercell. PET-OMat learned the oxides and fluorides of Ni with a Hubbard U. PET-OMat takes no spins as input, and learned mostly from parallel ones.", "The remaining notes are on the crystal's structure and ground state.", "The crystal's relaxation began in space group Fd-3m with 14 atoms in the primitive cell, and didn't keep that symmetry.", "The crystal lies 61 meV per atom above another structure of this formula, one from OQMD in space group P4_122."]}, "run_times": {"this_property": ["The learned potential PET-OMat, relaxations and nudged elastic bands for a vacancy's hops, then single points of the smaller cell in MACE-MPA-0 (55 atoms, at least 9 paths, minima and saddles relaxed again with 279 atoms): 7.9 min on 16 vCPUs (AMD EPYC).", "The learned potential PET-OMat, finite-difference Hessian to precondition DFT's steps, 8 runs (55 atoms): 30 to 60 s each on 4 vCPUs, summing to 5.2 min.", "r²SCAN+U single point, 41 runs (55 atoms, 1 k-point, spin-polarised, charged cell): 24 to 49 s each on 4 vCPUs (AMD EPYC), summing to 24 min.", "Together these used 4.1 vCPU-hours."]}}